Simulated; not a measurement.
{"formula": "LaIrZnAl", "space_group": "R3m", "property": "orbital make-up of the electronic states", "method": {"name": "r²SCAN, with Löwdin's projections of the states", "program": "our DFT code", "known_error": "In our tests on 61 crystals, our DFT code and VASP agreed within 0.05 eV on a centre and 1 point on a share nine times in ten, but another choice of orbitals often changes a share by 10 to 60% of itself, and typically moves a centre by 0.1 eV, or by 0.3 for an early metal's d and 0.7 for a metal's p."}, "notes": ["Our DFT code projects the states on free atoms' orbitals, made orthogonal by Löwdin's method, and our own script averages over energy, so counts and shares are approximate.", "A shell's centre is the mean energy of the middle 80% of its filled states, over all its element's atoms, and its marks are the means around their 10% and 90% points. Its count includes its share of the bonds, so a formally empty shell has one too.", "In our tests against measurement (in arXiv:1505.05245 and arXiv:2007.11150), r²SCAN put the d states of Zn and Cd 1.6 to 3.2 eV too high.", "Energies are from the Fermi level, and states are counted down to −12 eV, or −17 for La 5d, Zn 3d and Al 3p. A shell may have gaps between its marks, so its centre is a mean and needn't be a level. Weight in a distant band can pull a mark far out, and the centre too.", "Densities of states are of both spins, and are converged to about 5%, except beside narrow peaks and in dips. Those at the Fermi level are averaged over about 0.1 eV, so beside a steep edge they take in its tail.", "The rest of the states lies in shells that aren't named, such as most elements' outer s, or in no orbital, as between the atoms. Most metals' empty p shells aren't projected on, so their neighbours' counts and shares take in part of that weight.", "The d shell of La is wide enough to take in part of the neighbours' states, so its weight in the filled states and at the Fermi level can be too high.", "The f shell of La is empty in the free atom, so its count is mixed in from other states, and its weight in the filled states and at the Fermi level depends much on the projection.", "These states are calculated without spin–orbit coupling, which would split Ir 5d."], "caution": "The crystal's structure or ground state is in some doubt; see the notes after the results.", "structure": {"cell": {"a": 4.363, "c": 15.419}, "sites": [["La", "3a", 0, 0, 0], ["Ir", "3a", 0, 0, 0.1941], ["Zn", "3a", 0, 0, 0.8009], ["Al", "3a", 0, 0, 0.5251]], "relaxed_in": "r²SCAN", "starting_structure": "a calculated one from the Alexandria database"}, "values": {"filled_shells": {"La 5d": {"electrons_per_atom": 2.2, "centre_eV": -2.34, "lower_mark_eV": -6.0, "upper_mark_eV": -0.3}, "La 4f": {"electrons_per_atom": 0.2, "centre_eV": -1.7, "lower_mark_eV": -4.3, "upper_mark_eV": -0.2}, "Ir 5d": {"electrons_per_atom": 8.3, "centre_eV": -2.68, "lower_mark_eV": -4.5, "upper_mark_eV": -1.4}, "Zn 3d": {"electrons_per_atom": 9.9, "centre_eV": -7.48, "lower_mark_eV": -7.7, "upper_mark_eV": -7.1}, "Al 3p": {"electrons_per_atom": 2.4, "centre_eV": -3.01, "lower_mark_eV": -6.5, "upper_mark_eV": -0.4}}, "states_at_the_fermi_level_per_eV_per_atom": 0.48, "mean_states_per_eV_per_atom_in_ranges_from_the_fermi_level": {"−1.5 to 0 eV": 0.53, "−0.3 to 0 eV": 0.64, "0 to 0.3 eV": 0.4, "0 to 1.5 eV": 0.62}, "shares_at_the_fermi_level_percent": {"La 5d": 35, "Al 3p": 23, "Ir 5d": 18, "La 4f": 4, "Zn 3d": 1, "the rest": 20}, "states_at_the_fermi_level_per_eV_per_atom_of_its_element": {"La 5d": 0.67, "La 4f": 0.072, "Ir 5d": 0.35, "Zn 3d": 0.011, "Al 3p": 0.44}}, "ground_state": {"method": "r²SCAN", "program": "our DFT code", "energy_above_hull_meV_per_atom": 68, "magnetic_order": "ferromagnetic", "kind_of_order_is_decided_in_this_method": false}, "notes_on_the_results": {"notes": ["Within 1.5 eV of the Fermi level the density of states, per eV and atom and averaged over about 0.1 eV, is highest (0.98) at +0.65 eV. It stays above half of that from +0.33 to +0.97 eV. Within 1.5 eV of the Fermi level it is lowest (0.30) at −1.45 eV.", "The remaining notes are on the crystal's structure and ground state.", "The magnetic order is undecided, since the lowest states are too close to rank with confidence. DFT often gives a metal weak moments that the real one lacks, so this one's may not be real."]}, "run_times": {"this_property": ["Our DFT code, r²SCAN single point with density of states (4 atoms, 10×10×10 k-mesh, 18×18×18 k-mesh for the density of states, spin-polarised): 51 s on 16 vCPUs (Intel Xeon)."]}}